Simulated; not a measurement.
{"formula": "Ba2HgBr6", "space_group": "P2_1/c", "property": "relaxed structure and formation energy", "method": {"name": "r²SCAN+rVV10", "program": "dft"}, "notes": ["A learned potential took the relaxation's first steps, and DFT finished it. No distortion of lower symmetry was looked for, except any that an order of spins or orbitals brings, so the crystal may be unstable against one.", "The values with spin–orbit coupling rest on a further run, with no atom moved. All the others leave it out.", "The hull is built from a list of measured and predicted phases of these elements, in the same method. Most of those were relaxed by a learned potential and then loosely by DFT, which in a few left the potential's cell as it was.", "A label such as Br1 counts that element's sites, in the structure's order.", "The formation energy is relative to bcc Ba, solid Hg and solid Br₂.", "Our list of phases has no other structure of this formula, so none was compared.", "The gap of a halide in r²SCAN+rVV10 is typically 25 to 35% too narrow, by our tests."], "values": {"formation_energy_eV_per_atom": -1.871, "energy_above_hull_meV_per_atom": 14, "cohesive_energy_eV_per_atom": 3.44, "band_gap_eV": 2.59, "gap_is_direct": true, "least_direct_gap_eV": 2.59, "density_g_per_cm3": 5.35, "volume_Å3_per_atom": 32.9, "magnetic_order": "none", "formation_energy_with_spin_orbit_eV_per_atom": -1.866, "band_gap_with_spin_orbit_eV": 2.54, "least_direct_gap_with_spin_orbit_eV": 2.54, "dimensions_of_bonding": 3, "is_polar": false, "nearest_neighbours_Å": {"Hg–Br": 2.65, "Ba–Br": 3.26}, "neighbours": {"Ba": "9 Br (8 at 3.26 to 3.39 and 1 at 3.95 Å)", "Hg": "6 Br (2 at 2.65, 2 at 2.90 and 2 at 2.97 Å) [HgBr₆ octahedron, uneven bonds, angles 83 to 97°]", "Br1": "1 Hg at 2.65 Å and 3 Ba (1 at 3.32, 1 at 3.37 and 1 at 3.95 Å)", "Br2": "1 Hg at 2.97 Å and 3 Ba (1 at 3.28 and 2 at 3.37 Å)", "Br3": "1 Hg at 2.90 Å and 3 Ba (1 at 3.26, 1 at 3.30 and 1 at 3.39 Å)"}, "lowest_mixture_of_other_formulas": [{"formula": "BaBr2", "space_group": "Pnma", "share_of_atoms": 0.667, "formation_energy_eV_per_atom": -2.556, "structure_is_from": "the Materials Project"}, {"formula": "HgBr2", "space_group": "Cmc2_1", "share_of_atoms": 0.333, "formation_energy_eV_per_atom": -0.542, "structure_is_from": "the Materials Project"}], "energy_above_that_mixture_meV_per_atom": 14}, "structure": {"cell": {"a": 6.928, "b": 8.605, "c": 11.965, "beta": 123.88}, "sites": [["Ba", "4e", 0.2993, 0.1148, 0.7443], ["Hg", "2a", 0, 0, 0], ["Br", "4e", 0.1589, 0.0207, 0.2582], ["Br", "4e", 0.2067, 0.6848, 0.0516], ["Br", "4e", 0.4029, 0.1721, 0.0534]], "relaxed_in": "r²SCAN+rVV10", "before_relaxation": {"source": "a calculated one from the Alexandria database", "space_group": "P2_1/c", "cell": {"a": 7.332, "b": 8.694, "c": 12.267, "beta": 124.91}, "sites": [["Ba", "4e", 0.2903, 0.1158, 0.7454], ["Hg", "2a", 0, 0, 0], ["Br", "4e", 0.1455, 0.0236, 0.2548], ["Br", "4e", 0.2133, 0.6838, 0.0533], ["Br", "4e", 0.393, 0.1682, 0.0562]]}}, "notes_on_the_results": {"notes": ["Through its 9 Br, Ba shares faces with 2 Ba and 2 Hg, edges with 2 Ba and 1 Hg, and corners with 8 Ba and 1 Hg. Through its 6 Br, Hg shares faces with 4 Ba, edges with 2 Ba, and corners with 2 Ba.", "No moments survive from a start with parallel spins.", "The band gap is direct, at Γ."], "on_the_method": {"known_error": "On compounds with a large volume per atom in our tests, it missed measured formation enthalpies by 0.06 eV per atom and volumes by 1.7% on average. Its competing phases and elements may have used any of our builds. Put on one zero, their energies agreed within 0.13 meV per atom in nine of ten, but about one magnetic run in fifty ended in another state."}}, "run_times": {"relaxation_and_ground_state": ["The learned potential PET-MAD, first guess at the structure, which DFT may not use (18 atoms): 12 s on 4 vCPUs (AMD EPYC).", "r²SCAN+rVV10 single point, 2 runs (18 atoms): 5 s (16 k-points, spin-polarised) and 9 s (72 k-points) on 16 vCPUs (AMD EPYC).", "r²SCAN+rVV10 single point (18 atoms, 12 k-points): 18 s on 4 vCPUs (Intel Xeon).", "r²SCAN+rVV10 relaxation (18 atoms, 16 k-points, 6 steps): 19 s on 16 vCPUs (Intel Xeon).", "r²SCAN+rVV10 single point with band energies (18 atoms, 16 k-points, bands at 50 k-points): 15 s on 16 vCPUs (Intel Xeon).", "r²SCAN+rVV10 single point with band energies (18 atoms, 16 k-points, bands at 6 k-points): 27 s on 4 vCPUs (Intel Xeon).", "r²SCAN+rVV10+SOC single point with band energies (18 atoms, 12 k-points, bands at 14 k-points): 25 s on 16 vCPUs (Intel Xeon).", "Together these used 23 vCPU-minutes."]}}